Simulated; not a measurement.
{"material": "amorphous Ge₄₂S₅₈", "family": "infrared chalcogenide glasses", "design": {"base": "Ge", "second": "S", "second_percent": 58, "third": null, "third_percent": 0, "fourth": null, "fourth_percent": 0}, "nominal_atomic_percent": {"Ge": 42.0, "S": 58.0}, "method": "One cell of this glass, which learned potentials quenched from the melt and DFT then relaxed. One cell's values scatter about the glass's. The melts were cooled under a load, which was chosen to bring six trial glasses near their measured densities. So fast a quench leaves more disorder than a real glass has, and the composition may really crystallise or unmix. VASP then calculated the cells in r²SCAN+rVV10 at one k-point, without spin. A cell counts as relaxed if no force is over 0.15 eV/Å. A learned potential proposes how the ions follow a strain or a field, and directions in which it slides are pinned. That can leave one cell's modulus a fifth too high. The moduli are Voigt's averages, an upper bound. Neighbours are counted within 0.4 Å of the sum of their covalent radii but not across four-membered rings, and their means are over the atoms. The mean bond length averages each kind of bond's median. The formation energy is from the elements' crystals and molecules, whose runs had their own cutoff and k-meshes, with no correction. The electrons' responses are plain r²SCAN's. The spectrum is of independent electrons on a finer mesh, with the empty bands raised by HSE06's shift. Tauc's line is fitted where α is 100,000 to 400,000 per cm. The index is at 1550 nm, from that spectrum alone. The index leaves out the defects' absorption, below the Tauc gap or under 0.25 eV in r²SCAN. A nearly gapless cell's index can be a fifth from the others'.", "check_against_measurements": {"summary": "Against measurements on chalcogenide films and glasses, this method's mean error, and its root-mean-square error in a change, were: density 3% low and 4% (32 cases, and 1 with no value); Young's modulus 14% low and 20% (32 cases); index 7% high and 11% (18 cases); dielectric constant κ 4% high and 24% (8 cases, and 2 with no value); Tauc gap 22% low and 29% (27 cases). Over amorphous materials of all sorts, they were 1% high and 2% for 50 bond lengths, and 1% high and 13% for 53 coordination numbers. Between like materials the Tauc gap did no better than predicting no change. There were too few cases to judge dielectric constant κ. No formation energy or thermal conductivity was compared.", "properties": {"density": {"bar": "met", "least_change_taken_as_resolved": "10%"}, "Young's modulus": {"bar": "missed, with an error in a change of 20%, against a bar of 13% and 44% for predicting no change", "least_change_taken_as_resolved": "22%"}, "refractive index": {"bar": "missed, with an error in a change of 11%, against a bar of 3.5% and 22% for predicting no change", "least_change_taken_as_resolved": "13%"}, "mean bond length": {"bar": "missed, with an error in a change of 2.7% among films, against a bar of 2% and 22% for predicting no change", "least_change_taken_as_resolved": "4%"}, "mean coordination number": {"bar": "missed, with an error in a change of 13% (15% among films), against a bar of 10% and 69% for predicting no change", "least_change_taken_as_resolved": "17%"}}, "failed": {"Tauc gap, between like materials": "an error in a change of 29%, against a bar of 9% and 24% for predicting no change"}}, "atoms_in_the_cell": {"Ge": 42, "S": 58}, "density_g_per_cm3": 3.189, "youngs_modulus_gpa": 24.74, "mean_coordination": 2.78, "mean_bond_length_angstrom": 2.287, "formation_energy_ev_per_atom": -0.226, "static_dielectric_constant": 11.303, "refractive_index": 2.511, "tauc_gap_ev": 1.66, "bulk_modulus_gpa": 18.797, "shear_modulus_gpa": 9.659, "electronic_dielectric_constant": 6.175, "hse06_gap_between_levels_at_gamma_ev": 1.527, "failures": [], "structure_from_the_learned_potential": {"cubic_cell_side_angstrom": 13.564, "positions_angstrom": {"Ge": [[3.637, 4.959, 4.99], [1.782, 2.808, 6.946], [7.039, 6.838, 6.963], [9.807, 0.852, 4.4], [2.519, 7.401, 9.955], [6.582, 0.908, 13.197], [5.626, 9.848, 6.55], [4.214, 11.462, 0.052], [10.722, 5.396, 12.42], [6.986, 3.599, 3.697], [9.103, 7.019, 1.359], [1.417, 8.375, 4.492], [4.494, 4.263, 9.333], [13.417, 10.794, 1.17], [12.316, 3.981, 5.502], [3.25, 11.32, 5.264], [1.941, 8.597, 7.038], [8.564, 9.477, 8.816], [0.738, 12.513, 6.764], [13.228, 5.166, 8.49], [13.232, 12.99, 12.653], [9.033, 12.085, 6.604], [11.581, 4.756, 2.172], [11.663, 2.315, 13.374], [4.061, 2.48, 2.113], [11.555, 11.436, 4.449], [6.31, 12.802, 11.277], [3.767, 1.915, 9.863], [11.67, 10.569, 7.967], [8.583, 3.689, 6.961], [2.784, 9.474, 13.352], [3.31, 5.403, 11.166], [4.562, 5.295, 13.416], [6.261, 8.555, 0.296], [5.158, 5.132, 7.025], [7.014, 0.051, 2.049], [0.884, 4.337, 13.302], [13.234, 8.968, 10.959], [7.475, 2.499, 10.189], [9.081, 8.29, 11.857], [2.687, 0.997, 12.098], [6.012, 11.378, 2.852]], "S": [[1.933, 4.794, 7.858], [9.066, 5.833, 6.894], [6.925, 7.647, 11.967], [10.423, 2.983, 1.53], [2.511, 4.977, 1.03], [0.463, 7.537, 8.901], [2.163, 9.435, 11.148], [12.367, 5.947, 6.388], [12.494, 10.823, 12.685], [9.475, 10.774, 4.861], [6.614, 4.517, 10.211], [4.044, 12.501, 1.96], [11.165, 0.251, 12.847], [9.284, 0.27, 2.365], [7.051, 7.896, 8.979], [2.526, 10.965, 7.43], [5.913, 0.942, 9.536], [7.432, 11.213, 7.892], [6.385, 10.769, 13.547], [0.78, 0.152, 10.939], [1.205, 9.034, 1.304], [10.379, 6.396, 3.101], [0.216, 2.379, 0.512], [4.989, 4.726, 3.138], [8.169, 0.389, 5.845], [8.361, 1.944, 12.152], [2.768, 2.86, 4.961], [10.661, 12.545, 8.029], [1.314, 4.29, 11.147], [10.062, 3.105, 5.139], [7.09, 8.408, 5.407], [5.097, 2.635, 13.531], [8.804, 5.314, 13.53], [5.361, 12.039, 5.255], [10.439, 6.837, 10.763], [0.751, 12.815, 1.08], [9.201, 10.239, 10.81], [4.142, 7.837, 0.514], [3.588, 9.291, 4.416], [3.79, 7.849, 8.171], [12.883, 10.467, 6.03], [12.559, 5.843, 0.329], [11.375, 3.519, 11.498], [13.167, 10.816, 9.525], [10.378, 8.764, 7.748], [9.211, 2.46, 8.707], [1.943, 6.182, 4.276], [5.9, 1.528, 3.424], [11.749, 10.288, 2.56], [10.004, 8.742, 0.262], [13.112, 2.387, 6.846], [13.175, 3.889, 3.456], [7.157, 7.714, 2.162], [6.479, 3.304, 6.216], [11.907, 0.063, 4.616], [2.649, 1.072, 8.031], [3.954, 12.488, 11.622], [1.672, 12.676, 4.587]]}}, "structure_relaxed_by_dft": {"cubic_cell_side_angstrom": 13.673, "positions_angstrom": {"Ge": [[4.082, 4.853, 4.926], [1.984, 2.89, 6.894], [7.264, 6.945, 7.104], [9.767, 0.855, 3.764], [2.602, 7.443, 10.253], [6.762, 0.828, 13.152], [5.788, 9.912, 6.713], [4.065, 11.641, 0.034], [10.496, 5.61, 12.807], [7.465, 3.343, 3.657], [8.649, 7.039, 1.498], [1.545, 8.057, 4.636], [4.682, 4.343, 9.23], [13.39, 11.014, 1.114], [12.432, 4.29, 5.637], [3.274, 11.118, 5.265], [2.027, 8.458, 7.246], [8.624, 9.65, 8.986], [0.701, 12.44, 6.612], [13.629, 5.159, 8.656], [13.336, 13.353, 12.767], [9.151, 12.216, 6.498], [11.176, 5.002, 2.366], [11.874, 2.628, 13.589], [4.212, 2.453, 2.087], [11.586, 11.479, 4.388], [6.212, 12.852, 11.284], [3.879, 2.012, 9.821], [11.774, 10.707, 7.984], [8.967, 3.824, 7.1], [2.659, 9.632, 13.469], [3.577, 5.303, 11.24], [4.915, 5.007, 13.509], [5.938, 8.545, 0.265], [5.537, 5.119, 6.97], [7.241, 13.479, 1.789], [0.995, 4.86, 13.378], [13.228, 9.254, 11.069], [7.618, 2.469, 10.184], [8.84, 8.474, 12.123], [2.537, 1.592, 12.087], [5.994, 11.434, 2.666]], "S": [[2.205, 4.882, 7.8], [9.286, 6.003, 7.285], [6.715, 7.721, 12.048], [10.448, 3.012, 1.626], [2.967, 4.556, 0.975], [0.596, 7.537, 9.119], [2.068, 9.547, 11.262], [12.712, 6.165, 6.7], [12.504, 11.175, 12.711], [9.626, 10.631, 5.0], [6.777, 4.5, 10.234], [3.952, 12.556, 2.01], [11.319, 0.565, 12.999], [9.399, 13.033, 2.039], [7.098, 8.048, 9.078], [2.445, 10.871, 7.414], [5.999, 0.93, 9.54], [7.568, 11.331, 7.906], [6.203, 10.776, 0.061], [0.738, 0.382, 11.016], [0.995, 9.193, 1.194], [9.621, 6.305, 3.374], [0.299, 2.746, 0.533], [5.424, 4.561, 3.103], [8.241, 0.246, 5.606], [8.492, 1.92, 12.15], [3.342, 2.729, 5.13], [10.767, 12.668, 7.985], [1.707, 4.02, 11.218], [10.422, 3.257, 5.478], [7.247, 8.468, 5.506], [5.174, 2.467, 13.523], [8.48, 5.326, 0.067], [5.35, 11.917, 5.37], [10.269, 7.066, 11.136], [0.708, 13.007, 1.092], [9.015, 10.423, 11.05], [3.833, 7.839, 0.381], [3.651, 9.077, 4.459], [3.886, 8.015, 8.505], [12.946, 10.458, 6.027], [11.92, 6.319, 0.711], [11.381, 3.884, 11.772], [13.346, 10.98, 9.491], [10.508, 8.876, 8.083], [9.402, 2.433, 8.796], [2.24, 5.907, 4.288], [6.312, 1.369, 3.221], [11.889, 10.224, 2.569], [9.464, 8.928, 0.532], [13.469, 2.504, 6.559], [13.041, 4.721, 3.52], [6.64, 7.683, 2.183], [6.897, 3.351, 6.279], [11.916, 13.614, 4.404], [2.578, 1.144, 8.158], [3.875, 12.764, 11.815], [1.716, 12.448, 4.479]]}}, "run_times": ["melt and quench on a learned NEP in LAMMPS, and an anneal on PET-MAD-S 1.6, 6 runs (100 atoms): 1,227 to 1,414 s each on 4 vCPUs (AMD EPYC).", "r²SCAN+rVV10 relaxation in VASP, 6 runs (100 atoms): 282 to 1,413 s each on 16 vCPUs (AMD EPYC).", "r²SCAN response to a field in VASP, 4 runs (100 atoms): 868 to 2,356 s each on 16 vCPUs (AMD EPYC, Intel Xeon).", "r²SCAN+rVV10 force constants in VASP, 4 runs (100 atoms): 428 to 745 s each on 16 vCPUs (AMD EPYC).", "r²SCAN+rVV10 elastic constants in VASP, 6 runs (100 atoms): 608 to 1,185 s each on 16 vCPUs (AMD EPYC).", "HSE06 levels in VASP, 4 runs (100 atoms): 107 to 184 s each on 16 vCPUs (AMD EPYC).", "r²SCAN optical spectrum in VASP, 4 runs (100 atoms): 365 to 634 s each on 16 vCPUs (AMD EPYC, Intel Xeon)."]}